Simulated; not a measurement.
{"formula": "C14H12Cl6Si2", "space_group": "P-1", "property": "electric field gradients and quadrupole couplings", "method": {"name": "r²SCAN+rVV10", "program": "dft", "known_error": "In our tests on 74 crystals, 83 quadrupole couplings of various elements lay typically 10% from the measured ones, and within 25% four times in five, though small ones can be far off."}, "notes": ["The gradients are for atoms at rest. Vzz is the tensor's principal value of largest size. A coupling is the size of eQVzz/h, for the isotope's tabulated quadrupole moment Q (Stone, IAEA, INDC(NDS)-0833, 2021). A site's number counts its element's sites in the structure's order.", "Our tests had no ²H. Where water or a CH₃, NH₃ or NH₄ group turns, a measured coupling is an average, and can be far smaller.", "The remaining notes are on the crystal's structure and ground state.", "In a crystal of molecules, the gap in r²SCAN+rVV10 was typically 35 to 45% narrower than by G₀W₀ in our tests."], "caution": "Some of these results are doubtful; see the notes after them.", "values": {"sites": {"Si": {"Vzz_1e21_V_per_m2": -5.16, "asymmetry": 0.05}, "C1": {"Vzz_1e21_V_per_m2": 3.18, "asymmetry": 0.05}, "C2": {"Vzz_1e21_V_per_m2": 2.66, "asymmetry": 0.19}, "C3": {"Vzz_1e21_V_per_m2": 1.06, "asymmetry": 0.84}, "C4": {"Vzz_1e21_V_per_m2": 2.28, "asymmetry": 0.81}, "C5": {"Vzz_1e21_V_per_m2": 2.96, "asymmetry": 0.17}, "C6": {"Vzz_1e21_V_per_m2": 2.67, "asymmetry": 0.23}, "C7": {"Vzz_1e21_V_per_m2": 3.05, "asymmetry": 0.12}, "H1": {"Vzz_1e21_V_per_m2": 2.89, "asymmetry": 0.06, "isotope": "2H", "quadrupole_coupling_size_MHz": 0.2, "highest_NQR_line_MHz": 0.153}, "H2": {"Vzz_1e21_V_per_m2": 2.88, "asymmetry": 0.06, "isotope": "2H", "quadrupole_coupling_size_MHz": 0.199, "highest_NQR_line_MHz": 0.152}, "H3": {"Vzz_1e21_V_per_m2": 2.85, "asymmetry": 0.07, "isotope": "2H", "quadrupole_coupling_size_MHz": 0.197, "highest_NQR_line_MHz": 0.151}, "H4": {"Vzz_1e21_V_per_m2": 2.63, "asymmetry": 0.03, "isotope": "2H", "quadrupole_coupling_size_MHz": 0.182, "highest_NQR_line_MHz": 0.138}, "H5": {"Vzz_1e21_V_per_m2": 2.87, "asymmetry": 0.08, "isotope": "2H", "quadrupole_coupling_size_MHz": 0.199, "highest_NQR_line_MHz": 0.153}, "H6": {"Vzz_1e21_V_per_m2": 2.88, "asymmetry": 0.06, "isotope": "2H", "quadrupole_coupling_size_MHz": 0.199, "highest_NQR_line_MHz": 0.152}, "Cl1": {"Vzz_1e21_V_per_m2": 19.6, "asymmetry": 0.01, "Vzz_axis": "towards a neighbouring Si", "isotope": "35Cl", "quadrupole_coupling_size_MHz": 38.6, "highest_NQR_line_MHz": 19.3}, "Cl2": {"Vzz_1e21_V_per_m2": 20.0, "asymmetry": 0.11, "Vzz_axis": "towards a neighbouring Si", "isotope": "35Cl", "quadrupole_coupling_size_MHz": 39.5, "highest_NQR_line_MHz": 19.8}, "Cl3": {"Vzz_1e21_V_per_m2": 19.5, "asymmetry": 0.08, "Vzz_axis": "towards a neighbouring Si", "isotope": "35Cl", "quadrupole_coupling_size_MHz": 38.5, "highest_NQR_line_MHz": 19.2}}}, "structure": {"cell": {"a": 6.306, "b": 8.55, "c": 9.341, "alpha": 80.64, "beta": 70.75, "gamma": 68.39}, "sites": [["Si", "2i", 0.1501, 0.1946, 0.3422], ["C", "2i", 0.0409, 0.1726, 0.866], ["C", "2i", 0.0472, 0.0688, 0.7637], ["C", "2i", 0.1143, 0.9879, 0.4305], ["C", "2i", 0.1274, 0.8813, 0.3113], ["C", "2i", 0.14, 0.6722, 0.1051], ["C", "2i", 0.3122, 0.7276, 0.2781], ["C", "2i", 0.3177, 0.6232, 0.1765], ["H", "2i", 0.1423, 0.5901, 0.0271], ["H", "2i", 0.1782, 0.1325, 0.9227], ["H", "2i", 0.1916, 0.9491, 0.741], ["H", "2i", 0.2711, 0.9251, 0.4716], ["H", "2i", 0.4503, 0.6884, 0.3345], ["H", "2i", 0.4597, 0.5026, 0.1539], ["Cl", "2i", 0.1643, 0.6382, 0.6861], ["Cl", "2i", 0.268, 0.3017, 0.4663], ["Cl", "2i", 0.3965, 0.161, 0.1329]], "relaxed_in": "r²SCAN+rVV10", "starting_structure": "a measured one from the Crystallography Open Database"}, "ground_state": {"method": "r²SCAN+rVV10", "program": "dft", "energy_above_hull_meV_per_atom": 112, "magnetic_order": "none"}, "notes_on_the_results": {"notes": ["By Löwdin's projections, Cl1's p orbital along the axis of Vzz holds 1.56 electrons, and the two across it 1.91 each on average; Cl2's p orbital along the axis of Vzz holds 1.55 electrons, and the two across it 1.90 each on average; Cl3's p orbital along the axis of Vzz holds 1.55 electrons, and the two across it 1.90 each on average. These counts move charge from anions to cations, so they compare only between sites with like neighbours, and to about 0.03 electron. In our tests such counts followed large changes of a gradient, but not always those of about 10%.", "Where the asymmetry is near 1, Vzz's sign and axis say little.", "The remaining notes are on the crystal's structure and ground state.", "Its volume ends 6% smaller than in the measured structure from which it began. The calculation leaves out thermal and zero-point expansion."]}, "run_times": {"this_property": ["r²SCAN+rVV10 single point with electric field gradients (34 atoms, 96 k-points): 16 s on 16 vCPUs (AMD EPYC).", "r²SCAN+rVV10 single point (34 atoms, 96 k-points): 22 s on 16 vCPUs (AMD EPYC).", "Together these used 10 vCPU-minutes."]}}